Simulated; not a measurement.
{"formula": "ScCrMnC2", "space_group": "C2/m", "property": "plasma frequency and Fermi velocity", "method": {"name": "r²SCAN", "program": "The DFT code and BoltzTraP2 26.3.1", "known_error": "In our tests on 28 metals, its plasma frequencies missed the measured ones by 13% in the median and were mostly too high, most of all in the magnets Fe and FeSn, at 1.7 and 2.6 times the measured."}, "notes": ["BoltzTraP2 interpolated the bands from 713 irreducible k-points. The sums over the Fermi surface are at 300 K, without spin–orbit coupling. The plasma frequency is Drude's, unscreened. All electrons are taken to have one mean free path λ, which isn't calculated. Correlations that make electrons heavier are left out.", "These are the figures of the magnetic order that is given, and can change much with that order.", "The remaining notes are on the crystal's structure and ground state.", "r²SCAN puts the magnetic metals Cr, Fe and Co too low in energy beside many of their compounds, so one that has been made can seem unstable, most of all where that element is among its competing phases.", "r²SCAN can give a metal moments that are too large, or that the real one lacks, and can choose the wrong order."], "values": {"plasma_frequency_eV": 2.22, "rms_fermi_velocity_1e5_m_per_s": 2.61, "resistivity_times_mean_free_path_1e-16_ohm_m2": 27.9, "lowest_plasma_frequency_eV": 1.2, "highest_plasma_frequency_eV": 3.29, "resistivity_times_mean_free_path_along_best_axis_1e-16_ohm_m2": 12.9, "resistivity_times_mean_free_path_along_worst_axis_1e-16_ohm_m2": 94.0}, "structure": {"cell": {"a": 11.411, "b": 3.203, "c": 7.81, "beta": 127.57}, "sites": [["Sc", "4i", 0.1934, 0, 0.1179], ["Cr", "4i", 0.3614, 0, 0.5977], ["Mn", "4i", 0.0549, 0, 0.682], ["C", "4i", 0.177, 0, 0.5829], ["C", "4i", 0.4153, 0, 0.1599]], "relaxed_in": "r²SCAN", "starting_structure": "a calculated one from the Alexandria database"}, "ground_state": {"method": "r²SCAN", "program": "dft", "energy_above_hull_meV_per_atom": 104, "magnetic_order": "antiferromagnetic"}, "notes_on_the_results": {"notes": ["The plasma frequency is 3.29 eV along b, 1.56 along a and 1.20 normal to the ab plane, with a root mean square of 2.22. On their own k-mesh, these sums have 0.31 states per eV and atom at the Fermi level.", "The resistivity times λ is 12.9 × 10⁻¹⁶ Ω m² along b, 52.0 at 6° from a and 94.0 at 6° from the normal to the ab plane, with a harmonic mean of 27.9."]}, "run_times": {"this_property": ["r²SCAN single point with band energies, 6 runs (20 atoms, 480 k-points, spin-polarised): from 62 s (bands at 112 k-points) to 2.8 min (bands at 320 k-points) on 16 vCPUs, summing to 9.1 min.", "BoltzTraP2, band interpolation and Boltzmann transport, 3 runs (20 atoms, 18 bands): from 4 s (112 irreducible k-points) to 8 s (713 irreducible k-points) on 4 vCPUs (AMD EPYC), summing to 17 s.", "Together these used 2.5 vCPU-hours."]}}